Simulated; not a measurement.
{"formula": "Rb3SnBr7", "space_group": "Cm", "property": "Bader charges", "method": {"name": "r²SCAN+rVV10, with Bader's analysis of the density", "program": "our DFT code", "known_error": "In our tests on over 100 crystals, our DFT code's and VASP's mean charges of an element differed by 0.01 e in the median, and by about 0.3 e at most, in perchlorates, where our DFT code's match a calculation with all the electrons."}, "notes": ["Sites are numbered by element in the order of the structure's list, and are given only where an element's atoms differ by 0.05 e or more.", "A Bader charge is not an oxidation state: in a salt it's usually smaller, and in an alloy it also counts how the atoms share the space.", "Our own script averages the atoms' charges, and gives any maximum of the density on a bond between two like atoms of a non-metal or metalloid to those atoms.", "The values leave out spin–orbit coupling.", "The remaining notes are on the crystal's structure and ground state.", "The gap of a halide in r²SCAN+rVV10 is typically 25 to 35% too narrow, by our tests."], "caution": "The crystal's structure or ground state is in some doubt; see the notes after the results.", "values": {"mean_charges_e": {"Rb": 0.86, "Sn": 1.8, "Br": -0.63}, "charges_of_unlike_sites_e": {"Br1": -0.64, "Br2": -0.6, "Br3": -0.83, "Br4": -0.57, "Br5": -0.59}, "mean_basin_volumes_Å3": {"Rb": 29.7, "Sn": 14.7, "Br": 39.9}}, "structure": {"cell": {"a": 9.538, "b": 10.117, "c": 8.929, "beta": 107.88}, "sites": [["Rb", "2a", 0, 0, 0], ["Rb", "4b", 0.0574, 0.2666, 0.5454], ["Sn", "2a", 0.4835, 0, 0.0587], ["Br", "2a", 0.3488, 0, 0.2863], ["Br", "2a", 0.6158, 0, 0.8407], ["Br", "2a", 0.8677, 0, 0.6063], ["Br", "4b", 0.1572, 0.3136, 0.2112], ["Br", "4b", 0.3025, 0.1809, 0.9015]], "relaxed_in": "r²SCAN+rVV10", "starting_structure": "a calculated one from the Alexandria database"}, "ground_state": {"method": "r²SCAN+rVV10", "program": "our DFT code", "energy_above_hull_meV_per_atom": 87, "magnetic_order": "none"}, "notes_on_the_results": {"notes": ["The basins leave out 7% of the cell, where the density is under 0.001 electrons per bohr³.", "The remaining notes are on the crystal's structure and ground state.", "The crystal's relaxation moved far from the starting structure."]}, "run_times": {"this_property": ["Our DFT code, r²SCAN+rVV10 single point with Bader charges (11 atoms, 96 k-points): 20 s on 16 vCPUs (Intel Xeon)."]}}